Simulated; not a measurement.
{"series": "TiF4* + AlCl3* → AlCl3F* + TiF3*, on the clean faces of conductors", "what_changes": "the face", "about": "These values are gathered from the members' own records, and the series may have further members that aren't given here. A pair of members is compared in the methods that have both. The methods disagree on it if two put it in opposite orders, each by more than any stated margin, and it's otherwise too close to tell if one is within that margin. Signs are counted likewise. A percentage is null where the mean size is within the margin. Agreement between methods doesn't show that they're right.", "quantities": [{"quantity": "the reaction's energy, in eV", "methods_and_checks": ["Plane-wave PAW DFT. rev-vdW-DF2 made the structures and vibrations, from starts that learned potentials proposed, and r²SCAN+rVV10, optB88-vdW and RPBE are single points on those structures. optB88-vdW is close kin to rev-vdW-DF2, so their agreement shows little, and RPBE has no dispersion, so it binds large fragments too weakly. A star marks what is adsorbed. Each fragment is alone in its cell on a clean face, where a film that grows is crowded and rough. Energies are electronic, with no zero-point energy unless they say so. Against 9 binding energies of H, O and small molecules on Ru, Rh and Ir, derived from measurements, the mean absolute error was 0.33 eV (29% of the mean size) in rev-vdW-DF2, 0.49 (43%) in r²SCAN+rVV10, 0.33 (29%) in optB88-vdW and 0.29 (25%) in RPBE. In rev-vdW-DF2, all of them were too strong. RPBE's error is mostly that of NH₃ and two alkanes, which it binds too weakly or not at all. In rev-vdW-DF2, 7 differences between them of over 0.2 eV (0.61 on average) were 25% off, and 100% had the right sign. So rev-vdW-DF2 missed our pass mark (0.2 eV and 25%, with differences under 50% off and 85% right in sign). Trends between faces are barely tested. No measured case had a halogen, a precursor or a large ligand, or was on Mo or a compound. In all 26 whole reactions that were checked against tabulated enthalpies (of metal halides, carbonyls and RuO₄), all four methods put the way from the gaseous precursor to the film too far uphill, by a mean 1.6 to 1.9 eV a molecule (47% to 57% of the mean size). Their spread doesn't show this error, and how it's shared among the steps is unknown."], "members": [{"member": "Al₃Ti(110)", "note": "TiF3* has a moment in r²SCAN+rVV10 that differs from rev-vdW-DF2's by over 2 μB, so that energy may include the slab's own magnetism.", "rev-vdW-DF2": 0.87, "r²SCAN+rVV10": 0.81, "optB88-vdW": 0.88, "RPBE": 0.9}, {"member": "γ-TiAl(110)", "note": "TiF3* has a moment, but r²SCAN+rVV10 would make the whole slab a magnet. So that method ran without spin, and its energy includes rev-vdW-DF2's change with spin, of -0.01 eV. TiF3* has a moment in RPBE that differs from rev-vdW-DF2's by over 2 μB, so that energy may include the slab's own magnetism.", "rev-vdW-DF2": 0.82, "r²SCAN+rVV10": 0.9, "optB88-vdW": 0.83, "RPBE": 0.82}], "agreement": {"margin": 0.05, "all methods but RPBE": {"on_each_member's_sign": {"agree": 2, "disagree": 0}, "on_each_pair's_order": {"agree": 0, "disagree": 0, "too_close_to_tell": 1}}, "all methods": {"on_each_member's_sign": {"agree": 2, "disagree": 0}, "on_each_pair's_order": {"agree": 0, "disagree": 1}}, "r²SCAN+rVV10 against rev-vdW-DF2": {"on_each_member's_sign": {"agree": 2, "disagree": 0}, "on_each_pair's_order": {"agree": 0, "disagree": 0, "too_close_to_tell": 1}, "mean_difference": 0.01, "mean_absolute_difference_as_percent_of_the_mean_size": 8.3, "mean_absolute_difference_in_changes_between_members_as_percent_of_their_mean_size": 280.0}, "optB88-vdW against rev-vdW-DF2": {"on_each_member's_sign": {"agree": 2, "disagree": 0}, "on_each_pair's_order": {"agree": 0, "disagree": 0, "too_close_to_tell": 1}, "mean_difference": 0.01, "mean_absolute_difference_as_percent_of_the_mean_size": 1.2, "mean_absolute_difference_in_changes_between_members_as_percent_of_their_mean_size": 0.0}, "RPBE against rev-vdW-DF2": {"on_each_member's_sign": {"agree": 2, "disagree": 0}, "on_each_pair's_order": {"agree": 0, "disagree": 0, "too_close_to_tell": 1}, "mean_difference": 0.015, "mean_absolute_difference_as_percent_of_the_mean_size": 1.8, "mean_absolute_difference_in_changes_between_members_as_percent_of_their_mean_size": 60.0}}}, {"quantity": "the barrier, as the rise from the reactants to the highest of them, the top and the products, in eV", "methods_and_checks": ["Plane-wave PAW DFT. rev-vdW-DF2 made the structures and vibrations, from starts that learned potentials proposed, and r²SCAN+rVV10, optB88-vdW and RPBE are single points on those structures. optB88-vdW is close kin to rev-vdW-DF2, so their agreement shows little, and RPBE has no dispersion, so it binds large fragments too weakly. A star marks what is adsorbed. Each fragment is alone in its cell on a clean face, where a film that grows is crowded and rough. Energies are electronic, with no zero-point energy unless they say so. Against 15 barriers of small molecules on Ru, Rh, Ir and NiAl, derived from measurements (three are those of functionals that match molecular beams, one of them RPBE), the mean absolute error was 0.41 eV (46% of the mean size) in rev-vdW-DF2, 0.50 (55%) in r²SCAN+rVV10, 0.35 (39%) in optB88-vdW and 0.16 (18%) in RPBE. On average rev-vdW-DF2 put the 7 from the gas 0.56 eV (77%) too low, the 5 splittings on the surface 0.29 eV (31%) too low and the 3 recombinations 0.28 eV (22%) too high. In rev-vdW-DF2, 29 differences between them of over 0.2 eV (0.87 on average) were 58% off, and 86% had the right sign. So rev-vdW-DF2 missed our pass mark (0.2 eV and 25%, with differences under 50% off and 85% right in sign). RPBE met it. Trends between faces are barely tested. No measured case had a halogen, a precursor or a large ligand, or was on Mo or a silicide. In all 26 whole reactions that were checked against tabulated enthalpies (of metal halides, carbonyls and RuO₄), all four methods put the way from the gaseous precursor to the film too far uphill, by a mean 1.6 to 1.9 eV a molecule (47% to 57% of the mean size). Their spread doesn't show this error, and how it's shared among the steps is unknown."], "members": [{"member": "Al₃Ti(110)", "note": "TiF3* has a moment in r²SCAN+rVV10 that differs from rev-vdW-DF2's by over 2 μB, so that energy may include the slab's own magnetism.", "rev-vdW-DF2": 0.95, "r²SCAN+rVV10": 1.03, "optB88-vdW": 0.97, "RPBE": 1.04}, {"member": "γ-TiAl(110)", "note": "TiF3* has a moment, but r²SCAN+rVV10 would make the whole slab a magnet. So that method ran without spin, and its energy includes rev-vdW-DF2's change with spin, of -0.01 eV. TiF3* has a moment in RPBE that differs from rev-vdW-DF2's by over 2 μB, so that energy may include the slab's own magnetism.", "rev-vdW-DF2": 0.86, "r²SCAN+rVV10": 0.92, "optB88-vdW": 0.87, "RPBE": 0.97}], "agreement": {"margin": 0.05, "all methods but RPBE": {"on_each_member's_sign": {"agree": 2, "disagree": 0}, "on_each_pair's_order": {"agree": 1, "disagree": 0}}, "all methods": {"on_each_member's_sign": {"agree": 2, "disagree": 0}, "on_each_pair's_order": {"agree": 1, "disagree": 0}}, "r²SCAN+rVV10 against rev-vdW-DF2": {"on_each_member's_sign": {"agree": 2, "disagree": 0}, "on_each_pair's_order": {"agree": 1, "disagree": 0}, "mean_difference": 0.07, "mean_absolute_difference_as_percent_of_the_mean_size": 7.7, "mean_absolute_difference_in_changes_between_members_as_percent_of_their_mean_size": 22.2}, "optB88-vdW against rev-vdW-DF2": {"on_each_member's_sign": {"agree": 2, "disagree": 0}, "on_each_pair's_order": {"agree": 1, "disagree": 0}, "mean_difference": 0.015, "mean_absolute_difference_as_percent_of_the_mean_size": 1.7, "mean_absolute_difference_in_changes_between_members_as_percent_of_their_mean_size": 11.1}, "RPBE against rev-vdW-DF2": {"on_each_member's_sign": {"agree": 2, "disagree": 0}, "on_each_pair's_order": {"agree": 1, "disagree": 0}, "mean_difference": 0.1, "mean_absolute_difference_as_percent_of_the_mean_size": 11.0, "mean_absolute_difference_in_changes_between_members_as_percent_of_their_mean_size": 22.2}}}]}